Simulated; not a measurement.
{"title": "H• breaking the Si–O back bond of (*O)₂SiF₂, from the Si side, on amorphous SiO₂ with 4.1 F per nm² (after 1 HF), at site 1", "sort": "a radical's attack on a back bond", "process": "chemical etching, by neutral molecules or atoms in a vacuum, with no ions, light or solvent", "equation": "(*O)₂SiF₂ + H(g) → (*O)SiHF₂ + *O•", "notation": "A star marks an atom that is bound to the rest of the solid, a dot a dangling bond, and (g) one molecule or atom in the gas.", "surface": "amorphous SiO₂ with 4.1 F per nm². The surface had already been through (*O)₃SiF + HF(g) → (*O)₂SiF₂ + *OH. Each earlier step gave the lowest such product that a search found, whatever its barrier. The values are those of this slab's site 1 alone, and a glass's other sites can differ widely, even with the same formula.", "molecules": ["H, hydrogen atom"], "series": [{"series": "A radical breaks one of a surface atom's bonds (the surface: amorphous SiO₂ with 4.1 F per nm²; the site: 1; the bond: to *O (a back bond); the atom's end groups: F₂; the atom's bonds to the solid: 2; the atom that the radical attacks: the reacting one; the earlier steps: 1 × HF)", "what_changes": "the etchant", "here": "H"}, {"series": "A radical breaks one of a surface atom's bonds (the etchant: H; the surface: amorphous SiO₂ with 4.1 F per nm²; the site: 1; the bond: to *O (a back bond); the atom's end groups: F₂; the atom's bonds to the solid: 2; the earlier steps: 1 × HF)", "what_changes": "the atom that the radical attacks", "here": "the reacting one"}, {"series": "A radical breaks one of a surface atom's bonds (the etchant: H; the atom's end groups: F₂; the atom's bonds to the solid: 2; the atom that the radical attacks: the reacting one; the earlier steps: 1 × HF; the kind of bond: one to the solid)", "what_changes": "the surface and its site", "here": "amorphous SiO₂ with 4.1 F per nm²; site 1; (*O)₂SiF₂; bond to *O (a back bond)"}, {"series": "A radical breaks one of a surface atom's bonds (the etchant: H; the surface: amorphous SiO₂ with 4.1 F per nm²; the site: 1; the atom's end groups at first: F; the atom that the radical attacks: the reacting one; the kind of bond: one to the solid; the earlier steps' gas: HF)", "what_changes": "the number of earlier steps on that atom", "here": "1, (*O)₂SiF₂, bond to *O (a back bond)"}], "method": {"slab": "The slab was cut from a glass that the learned potential PET-MAD-S 1.6 quenched from the melt, and that r²SCAN+rVV10 relaxed to zero stress. Its lower part is held, and the cut bonds there are capped with H or OH. That potential chose which silanols to condense, and annealed the top, and r²SCAN+rVV10 then chose among several forms. F took the place of every silanol's OH, and one Si bears two. For this record DFT relaxed all but the 34 held atoms of the slab's 97 (Si₂₉H₇O₅₄F₇), in a periodic cell of 12.05 by 12.04 Å at 91° (1.45 nm²) that is 25 Å high. The cell's sides and the held atoms' places were set beforehand, with our DFT code, another plane-wave PAW code.", "dft": "Plane-wave PAW DFT in VASP 6.6.1, with a cutoff of 500 eV, the Γ point alone, Gaussian smearing of 0.01 eV and a dipole correction. Each gas is one molecule in a box, at the same cutoff. The PAW datasets are VASP's F_GW_new, H_GW, O_GW_new and Si, whose projectors are applied in real space on slabs. Structures were converged on r²SCAN+rVV10's own forces, to 0.03 eV/Å unless a doubt says otherwise, by our optimiser, in which a learned potential only chooses the next point. Each energy is then a single point from a fresh start, with its total moment held at a whole number. Where a closed shell on a slab had orbitals that polarise easily, or a narrow gap, a start with opposed moments was tried too, and a triplet if that won, if the gap was narrow or, in r²SCAN+rVV10, if one atom had filled and empty levels close together. A molecule with a small gap was tried at other total moments. Other methods began from r²SCAN+rVV10's moments, and on a slab kept an open shell's total. The lowest state is given, and that search can miss a lower one. The values in HSE06-D3(BJ), rev-vdW-DF2 and RPBE are such single points on r²SCAN+rVV10's structures, and not those methods' own minima or saddles. RPBE has no dispersion term, so can put a state that dispersion binds, as it does a large adsorbed molecule, far too high. Short launches in RPBE start each run, seed its spins, and print the charges of r²SCAN+rVV10's orbitals, which they then hold still. Their energies and forces, of which VASP can warn, aren't used. HSE06's exact exchange is on VASP's coarser grid (PRECFOCK = Fast), which by an estimate puts about 1% of such cases off by 0.02 to 0.05 eV, or over 10% of a small value.", "search": "Paths were searched with the potential PET-MAD (PET-MAD-S 1.6, learned from r²SCAN without spin), with D3(BJ) added. From 2 choices of reacting atoms it relaxed 107 poses with the bonds half made, tried to climb from 15 of them to saddles, and drove the bonds from 26 other starts, and found 22 paths, repeats included. 2 of the lowest paths were then tried in DFT. The record gives one that runs downhill from the gas if there is one, and otherwise the lowest, preferring those without side reactions. Each saddle has a negative curvature in DFT, and was followed down on both sides. A lower path, or another reaction altogether, may exist. Any barrier between the gas and the path's start wasn't searched for in DFT. Beside those counts, a second search from 31 new starts, with another learned potential, offered DFT two further paths. Paths that begin after some other reaction were refused. That was so for 1 of the first search's tries, so another reaction may come first. The lowest product was also sought by a second search, from new starts. Products with no other broken bond were also sought from every side of the bond. In a further try DFT led the etchant to the bond along 5 open lines, which PET-MAD had helped to choose. On a line, one of the etchant's atoms was held near points 0.2 Å apart while the rest relaxed roughly, and was then let go. Saddles were sought freely from the humps of any line that ended as asked. Of 5 starts, none gave the step's new bonds with no other change, and none took the etchant to another atom or bond.", "clusters": "A value “on a cluster” is the slab's in HSE06-D3(BJ), plus the named method's less HSE06-D3(BJ)'s on H5F2O2Si2, which is cut from each structure around the reacting atoms, with H on its 4 cut bonds. A gas is its own cluster. Those runs are PySCF's, all-electron and scalar-relativistic (X2C), with density fitting and no counterpoise correction. The functionals are in x2c-TZVPPall with added diffuse functions, and the VV10 and rVV10 terms are evaluated on densities that were converged without them. CCSD(T) is on restricted Hartree–Fock orbitals in x2c-TZVPPall, with a frozen core, and without the empty natural orbitals that MP2 and HSE06 hardly fill. MP2 adds those orbitals and the step to x2c-QZVPPall with diffuse functions, without extrapolating. Whatever the cluster leaves out, such as most of a molecule's binding by dispersion, stays the hybrid's. As a test of the cut, the change from r²SCAN+rVV10 to HSE06-D3(BJ) in the barrier differs by 0.11 eV between cluster and slab, or 5% of that value. In six steps of deposition, ωB97M-V's values on a cluster lay a mean 0.07 eV (6%) from its values on the whole slab in our DFT code, mostly binding more, and 0.19 eV (25%) for one adsorption.", "zero_point_terms": "They are harmonic, from the vibrations of 7 atoms at and around the reacting bonds, with all the others held. DFT's are from central differences of 0.03 Å, which soften the turning of an X–H, so that a free H₂'s or HF's reads up to about 200i cm⁻¹. "}, "known_errors": ["For five abstractions of H from silanes and germane by H or Br atoms in the gas, whose measured activation energies are 0.03 to 0.22 eV, r²SCAN+rVV10 and HSE06-D3(BJ) gave no barrier, and CCSD(T) on r²SCAN+rVV10's paths was 67% too low, so all missed our mark. The highest step of one atom's removal didn't predict the measured activation energies of eight whole etches of Si and SiO₂, and missed our mark. Three of those, all by halogens or their atoms, had a stage for which no path to a stable product was found, and the other five were off by 0.8 eV on average (about 80%). These checks, and any counts of repeated searches, are from calculations in our DFT code, another code. The quickest 26 of 28 steps that were searched afresh in both codes had the same sort of outcome, though in one a search found only a part of the path. Their r²SCAN+rVV10 barriers and other energies differed by a mean 0.018 eV (under 2%), and by at most 0.05 eV but for two reaction energies (0.13 and 0.28 eV), whose searches probably found different products. The other 2 weren't compared.", "In a random 44 steps with a whole barrier, a harder search from another seed moved that by a mean 0.04 eV (3%), and lowered no highest saddle by over 0.05 eV, but in two it found only a barrier 0.3 or 0.5 eV (5 or 48%) higher. Of eight with a partial or stray path, it lowered one by 1.05 eV (75% of those barriers' mean). Of 11 with no barrier, it gave a saddle in one. ", "Energies are electronic ones, extrapolated to no smearing, with no zero-point, thermal or entropy terms and no spin–orbit coupling. They hold for this slab and coverage, and the slab's size wasn't varied for this case.", "A surface that earlier steps prepared may not be in its lowest form. ", "A radical's barrier depends on the side from which it comes, and even a harder search can miss the best side. "], "doubts": ["Semilocal DFT spreads an unpaired electron too widely, which usually lowers a radical's barriers, and can remove them.", "Some of these results are doubtful; see the notes after them."], "reacting_bonds": {"mechanism_searched": "The radical binds to the reacting Si atom, and the bond parts. An attack on the bond's other atom is another step.", "site_and_mechanism": "directly", "bonds_to_form": ["Si74–H98"], "bonds_to_break": ["Si74–O77"]}, "outcome": "One saddle was found on the path.", "values": [{"quantity": "barrier", "definition": "The energy of the saddle less that of the path's start.", "eV": {"r²SCAN+rVV10": 2.34, "CCSD(T) on a cluster": 2.9, "HSE06-D3(BJ)": 2.63, "rev-vdW-DF2": 2.06, "RPBE": 2.21, "ωB97M-V on a cluster": 2.65}, "agreement": "The slab's 3 methods with dispersion span 0.57 eV, or 24% of r²SCAN+rVV10's value.", "zero_point_term_to_add_eV": {"r²SCAN+rVV10": 0.13}}, {"quantity": "saddle's energy from the gas", "definition": "The energy of the saddle less that of the reactants apart. It's negative where the saddle lies below the gas's level.", "eV": {"r²SCAN+rVV10": 2.23, "CCSD(T) on a cluster": 2.88, "HSE06-D3(BJ)": 2.6, "rev-vdW-DF2": 1.96, "RPBE": 2.32, "ωB97M-V on a cluster": 2.65}, "agreement": "The slab's 3 methods with dispersion agree on the sign, and span 0.64 eV, or 29% of r²SCAN+rVV10's value. RPBE, without dispersion, has the same sign as r²SCAN+rVV10.", "zero_point_term_to_add_eV": {"r²SCAN+rVV10": 0.16}}, {"quantity": "reverse barrier", "definition": "The energy of the saddle less that of the path's end.", "eV": {"r²SCAN+rVV10": 0.58, "CCSD(T) on a cluster": 0.97, "HSE06-D3(BJ)": 0.81, "rev-vdW-DF2": 0.49, "RPBE": 0.71, "ωB97M-V on a cluster": 0.85}, "agreement": "The slab's 3 methods with dispersion span 0.32 eV, or 55% of r²SCAN+rVV10's value.", "zero_point_term_to_add_eV": {"r²SCAN+rVV10": -0.01}}, {"quantity": "largest rise", "definition": "Each method's own largest rise from one state to a later one, between the reactants and the products, among the states that it calculated. In r²SCAN+rVV10 it's from the path's start to the saddle.", "eV": {"r²SCAN+rVV10": 2.34, "CCSD(T) on a cluster": 2.9, "HSE06-D3(BJ)": 2.63, "rev-vdW-DF2": 2.06, "RPBE": 2.32, "ωB97M-V on a cluster": 2.65}, "agreement": "The slab's 3 methods with dispersion span 0.57 eV, or 24% of r²SCAN+rVV10's value.", "zero_point_term_to_add_eV": {"r²SCAN+rVV10": 0.13}}, {"quantity": "adsorption energy", "definition": "The energy of the path's start less that of the reactants apart. It's negative where the gas binds, before it reacts. Only places near the reacting sites were searched.", "eV": {"r²SCAN+rVV10": -0.11, "CCSD(T) on a cluster": -0.02, "HSE06-D3(BJ)": -0.04, "rev-vdW-DF2": -0.1, "RPBE": 0.12, "ωB97M-V on a cluster": 0.01}, "agreement": "The slab's 3 methods with dispersion agree on the sign, and span 0.07 eV, or 64% of r²SCAN+rVV10's value. RPBE, without dispersion, has the opposite sign to r²SCAN+rVV10.", "zero_point_term_to_add_eV": {"r²SCAN+rVV10": 0.04}}, {"quantity": "reaction energy", "definition": "The energy of the path's end less that of the reactants apart. It's negative where the step releases energy. The product is the minimum in which this path ends, and may not be the lowest.", "eV": {"r²SCAN+rVV10": 1.65, "CCSD(T) on a cluster": 1.91, "HSE06-D3(BJ)": 1.79, "rev-vdW-DF2": 1.47, "RPBE": 1.62, "ωB97M-V on a cluster": 1.81}, "agreement": "The slab's 3 methods with dispersion agree on the sign, and span 0.32 eV, or 19% of r²SCAN+rVV10's value. RPBE, without dispersion, has the same sign as r²SCAN+rVV10.", "zero_point_term_to_add_eV": {"r²SCAN+rVV10": 0.17}}], "rate_constants": {"about": "log₁₀ of rates in s⁻¹ over one saddle at one site, by harmonic transition-state theory. Each takes its method's energies, and r²SCAN+rVV10's quantum vibrations of the atoms that the zero-point terms cover, with those under 50 cm⁻¹ raised to that. The spread is that of the methods with dispersion. It isn't the whole error, since tunnelling, other paths, anharmonic motion and the other atoms' entropy are left out. None is given where a barrier is too low for the theory, or from a molecule that the method binds by under 3kT. They haven't been checked against measurements, and aren't rates of growth or etching.", "tables": [{"of": "From the gas over the saddle. It's for a free site and an ideal gas at 1 Torr, and holds while adsorbed molecules mostly desorb again. None is given where they would mostly fill the site.", "rates": [{"celsius": 25, "log10_per_second": {"r²SCAN+rVV10": -35.2, "CCSD(T) on a cluster": -46.1, "HSE06-D3(BJ)": -41.4, "rev-vdW-DF2": -30.7, "RPBE": -36.7, "ωB97M-V on a cluster": -42.3}, "spread_in_decades": 15.4}, {"celsius": 250, "log10_per_second": {"r²SCAN+rVV10": -18.1, "CCSD(T) on a cluster": -24.3, "HSE06-D3(BJ)": -21.6, "rev-vdW-DF2": -15.5, "RPBE": -19.0, "ωB97M-V on a cluster": -22.1}, "spread_in_decades": 8.8}, {"celsius": 600, "log10_per_second": {"r²SCAN+rVV10": -9.0, "CCSD(T) on a cluster": -12.7, "HSE06-D3(BJ)": -11.1, "rev-vdW-DF2": -7.5, "RPBE": -9.5, "ωB97M-V on a cluster": -11.4}, "spread_in_decades": 5.2}]}, {"of": "Backwards from the path's end over the saddle.", "rates": [{"celsius": 25, "log10_per_second": {"r²SCAN+rVV10": 2.1, "CCSD(T) on a cluster": -4.4, "HSE06-D3(BJ)": -1.7, "rev-vdW-DF2": 3.6, "RPBE": 0.0, "ωB97M-V on a cluster": -2.3}, "spread_in_decades": 8.0}, {"celsius": 250, "log10_per_second": {"r²SCAN+rVV10": 6.3, "CCSD(T) on a cluster": 2.6, "HSE06-D3(BJ)": 4.1, "rev-vdW-DF2": 7.1, "RPBE": 5.1, "ωB97M-V on a cluster": 3.7}, "spread_in_decades": 4.5}, {"celsius": 600, "log10_per_second": {"r²SCAN+rVV10": 8.5, "CCSD(T) on a cluster": 6.3, "HSE06-D3(BJ)": 7.2, "rev-vdW-DF2": 9.0, "RPBE": 7.8, "ωB97M-V on a cluster": 7.0}, "spread_in_decades": 2.7}]}]}, "notes": ["Where two minima follow each other on the path, the saddle between them wasn't located. They can differ in conformation or in bonding.", "A separate search over sites and conformers found no product of this equation alone that lies more than 0.05 eV below this path's."], "states": {"about": "All of these are r²SCAN+rVV10's, unless a key names another method. An atom's number is its place in the cell, and a bonded neighbour is any atom within about 1.3 times the sum of the covalent radii, which at a saddle can be a mere contact. Energies count from the surface before the step, with any arriving gas far away. An imaginary wavenumber is from DFT's curvature along a direction that the optimiser's model gave, so its size is roughly a lower limit. Stiff vibrations are the harmonic ones above 1300 cm⁻¹, of the atoms around the reacting bonds alone. An atom's moment is that within its Voronoi cell. A slab's gap and edges are those of the whole thin slab at its k-points, surface states and underside included, so they aren't the material's own. The dipole is the whole cell's, and is positive where its positive end is on top. Bader's charges are from VASP's smooth valence density, in basins that critic2 found, and in tests lay up to 0.23 e from those of our DFT code (about 6% of Si's, and 10% of H's). ", "in_order": [{"state": "the surface before the step", "is": "a minimum", "lengths_Å": {"Si74–O77": 1.6}, "bonded_neighbours_Å": {"Si74": "F96 1.56, F94 1.57, O77 1.60, O63 1.60", "O77": "Si69 1.60, Si74 1.60"}, "bader_charges_e": {"Si74": 3.28, "O77": -1.62}, "gap_eV": {"r²SCAN+rVV10": 6.51, "HSE06-D3(BJ)": 7.67}, "band_edges_from_the_vacuum_eV": {"r²SCAN+rVV10": {"highest_filled": -8.84, "lowest_empty": -2.33}, "HSE06-D3(BJ)": {"highest_filled": -9.83, "lowest_empty": -2.16}}, "dipole_e_Å": -0.88, "angles_deg": {"Si74–O77–Si69": 157}}, {"state": "the arriving gas", "is": "an atom of H", "bonded_neighbours_Å": {"H98": "none"}, "bader_charges_e": {"H98": 0.0}, "moments_muB": {"molecule": 1.0, "H98": 1.0}}, {"state": "the path's start", "is": "a minimum", "energy_eV": -0.11, "lengths_Å": {"Si74–H98": 3.09, "Si74–O77": 1.6}, "bonded_neighbours_Å": {"Si74": "F96 1.56, F94 1.57, O77 1.60, O63 1.60", "O77": "Si69 1.60, Si74 1.60", "H98": "none"}, "bader_charges_e": {"Si74": 3.28, "O77": -1.62, "H98": 0.02}, "moments_muB": {"cell": 1.0, "H98": 0.94}, "gap_eV": {"r²SCAN+rVV10": 4.95, "HSE06-D3(BJ)": 6.59}, "dipole_e_Å": -0.89}, {"state": "intermediate 1", "is": "a minimum", "energy_eV": 2.15, "lengths_Å": {"Si74–H98": 1.46, "Si74–O77": 1.77}}, {"state": "the saddle", "is": "a saddle", "energy_eV": 2.23, "lengths_Å": {"Si74–H98": 1.47, "Si74–O77": 1.95}, "angles_deg": {"O77–Si74–H98": 150}, "stiff_vibrations_per_cm": [2276], "bonded_neighbours_Å": {"Si74": "H98 1.47, F96 1.63, F94 1.66, O63 1.63, O77 1.95", "O77": "Si69 1.65, Si74 1.95", "H98": "Si74 1.47"}, "bader_charges_e": {"Si74": 3.14, "O77": -1.05, "H98": -0.62}, "moments_muB": {"cell": 1.0, "O77": 0.69, "F94": 0.17}, "gap_eV": {"r²SCAN+rVV10": 1.16, "HSE06-D3(BJ)": 2.41}, "dipole_e_Å": -0.78}, {"state": "the path's end", "is": "a minimum", "energy_eV": 1.65, "lengths_Å": {"Si74–H98": 1.46, "Si74–O77": 3.18}, "stiff_vibrations_per_cm": [2340], "bonded_neighbours_Å": {"Si74": "H98 1.46, F96 1.57, F94 1.59, O63 1.61", "O77": "Si69 1.64", "H98": "Si74 1.46"}, "bader_charges_e": {"Si74": 3.12, "O77": -0.88, "H98": -0.62}, "moments_muB": {"cell": 1.0, "O77": 0.86}, "gap_eV": {"r²SCAN+rVV10": 2.07, "HSE06-D3(BJ)": 3.69}, "dipole_e_Å": -0.83}]}, "structures": {"about": "Positions in Å of the reacting groups and the atoms that hold them, with the vacuum along +z. The minima and saddles are r²SCAN+rVV10's. The slab is periodic in its plane, so two bonded atoms may be printed a cell apart.", "the path's start": "O63 6.72 3.19 13.18; Si69 6.04 -0.43 14.30; Si74 5.74 2.68 14.34; O77 5.97 1.12 14.65; F94 4.25 2.90 13.90; F96 5.99 3.51 15.64; H98 4.96 5.64 13.92", "the saddle": "O63 6.78 3.04 13.32; Si69 6.23 -0.79 14.33; Si74 6.20 2.62 14.79; O77 6.64 0.72 14.84; F94 4.82 1.74 14.49; F96 7.45 2.69 15.83; H98 5.46 3.77 15.33", "the path's end": "O63 6.74 3.28 13.18; Si69 6.31 -0.93 14.38; Si74 5.44 3.22 14.13; O77 6.81 0.49 15.03; F94 4.68 1.85 13.85; F96 5.89 3.23 15.64; H98 4.53 4.34 13.88"}, "notes_on_the_results": {"doubts": ["This is one patch of 1.5 nm² of one glass, whose sites differ from each other and from other patches'. It has strained small rings, and hollows about 5 Å deep. Its highest filled level lies at its back.", "Intermediate 1 lies 2.26 eV above the path's start. No path up to it was converged, so a higher saddle may lie there."]}, "run_times": ["search for the lowest product with the learned potential PET-MAD and D3(BJ), 2 runs (97 to 98 atoms): 467 to 557 s each on 16 vCPUs (AMD EPYC).", "relaxations with the learned potential PET-MAD and D3(BJ) (97 atoms): 380 s on 8 vCPUs (AMD EPYC).", "search for the step's paths with the learned potential PET-MAD and D3(BJ) (98 atoms): 2,377 s on 16 vCPUs (AMD EPYC).", "starts for a second search with the learned potential PET-MAD and D3(BJ) (98 atoms): 515 s on 8 vCPUs (AMD EPYC).", "searches for saddles and their ends with a learned potential, and not DFT (98 atoms): 129 s on one shared H100.", "single points on a second search's paths with the learned potential PET-MAD and D3(BJ) (98 atoms): 62 s on 4 vCPUs (Intel Xeon).", "first guesses at the step's saddles with the learned potential PET-MAD and D3(BJ) (98 atoms): 258 s on 16 vCPUs (Intel Xeon).", "relaxations with a learned potential, and not DFT (98 atoms): 32 s on one shared H100.", "checks of the proposed structures with the learned potential PET-MAD and D3(BJ) (98 atoms): 36 s on 8 vCPUs (AMD EPYC).", "search for open lines to the bond with the learned potential PET-MAD and D3(BJ) (98 atoms): 690 s on 16 vCPUs (AMD EPYC).", "search for an intact product with the learned potential PET-MAD and D3(BJ) (98 atoms): 719 s on 16 vCPUs (AMD EPYC).", "single points of a molecule or a capped cluster in HSE06-D3(BJ), ωB97M-V, r²SCAN+rVV10, in a triple-zeta basis, in PySCF, 5 runs (1 to 11 atoms): 7 to 168 s each on 8 vCPUs (AMD EPYC, Intel Xeon).", "CCSD(T) of a molecule or a capped cluster in a triple-zeta basis, with MP2 in a quadruple-zeta one, in PySCF, 2 runs (1 to 10 atoms): 4 to 195 s each on 8 vCPUs (AMD EPYC).", "CCSD(T) of a molecule or a capped cluster in a triple-zeta basis, with MP2 in a quadruple-zeta one, in PySCF, 3 runs (11 atoms): 430 to 546 s each on 16 vCPUs (AMD EPYC, Intel Xeon)."]}